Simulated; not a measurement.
{"formula": "Sr2Ca4La", "space_group": "P3m1", "property": "magnetic moments under pressure", "method": {"name": "r²SCAN, from cells of slightly less and more volume with the shape and atoms relaxed, at 0 K", "program": "dft", "known_error": "In our tests of r²SCAN on three strongly magnetic metals, the net moment's fall with pressure was within 12% of the measured one in two of them, but three times too small in YFe₂, and in 29 crystals whose d ln m/d ln V was 1 or more, another meta-GGA found no magnetic order in half, and typically differed by a factor of two in the rest."}, "notes": ["The remaining notes are on the crystal's structure and ground state.", "r²SCAN can give a metal moments that are too large, or that the real one lacks, and can choose the wrong order."], "values": {"log_moment_slope_with_log_volume": 0.01, "hydrostatic_bulk_modulus_GPa": 16.6}, "structure": {"cell": {"a": 4.026, "c": 23.008}, "sites": [["Sr", "1a", 0, 0, 0], ["Sr", "1a", 0, 0, 0.294], ["Ca", "1b", "1/3", "2/3", 0.146], ["Ca", "1b", "1/3", "2/3", 0.4397], ["Ca", "1c", "2/3", "1/3", 0.5796], ["Ca", "1c", "2/3", "1/3", 0.8509], ["La", "1a", 0, 0, 0.7147]], "relaxed_in": "r²SCAN", "starting_structure": "a calculated one from the Alexandria database"}, "ground_state": {"method": "r²SCAN", "program": "dft", "energy_above_hull_meV_per_atom": 26, "magnetic_order": "antiferromagnetic"}, "notes_on_the_results": {"notes": ["With 2% less and more volume (steps of 0.02 in ln V), and the shape and atoms relaxed, in the same magnetic order, the pressure changes by +0.34 and −0.32 GPa, which is a bulk modulus of 16.6 GPa. Each 1% of volume changes a by 0.32% and c by 0.37%.", "The integral of the spin density's size, which is 0.61 μB per atom, changes by −0.05% when squeezed and by −0.01% when stretched, so d ln m/d ln V is 0.01."]}, "run_times": {"this_property": ["r²SCAN relaxation in a fixed cell, 5 runs (14 atoms, 144 k-points, spin-polarised): from 33 s (1 step) to 60 s (2 steps) on 16 vCPUs (AMD EPYC), summing to 4.2 min."]}}